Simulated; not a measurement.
{"formula": "Sc5AuSb2", "space_group": "Pbam", "property": "orbital make-up of the electronic states", "method": {"name": "r²SCAN, with Löwdin's projections of the states", "program": "our DFT code", "known_error": "In our tests on 61 crystals, our DFT code and VASP agreed within 0.05 eV on a centre and 1 point on a share nine times in ten, but another choice of orbitals often changes a share by 10 to 60% of itself, and typically moves a centre by 0.1 eV, or by 0.3 for an early metal's d and 0.7 for a metal's p."}, "notes": ["Our DFT code projects the states on free atoms' orbitals, made orthogonal by Löwdin's method, and our own script averages over energy, so counts and shares are approximate.", "A shell's centre is the mean energy of the middle 80% of its filled states, over all its element's atoms, and its marks are the means around their 10% and 90% points. Its count includes its share of the bonds, so a formally empty shell has one too.", "Energies are from the Fermi level, and states are counted down to −12 eV, or −17 for Sc 3d, Sb 5s and Sb 5p. A shell may have gaps between its marks, so its centre is a mean and needn't be a level. Weight in a distant band can pull a mark far out, and the centre too.", "Densities of states are of both spins, and are converged to about 5%, except beside narrow peaks and in dips. Those at the Fermi level are averaged over about 0.1 eV, so beside a steep edge they take in its tail.", "The rest of the states lies in shells that aren't named, such as most elements' outer s, or in no orbital, as between the atoms. Most metals' empty p shells aren't projected on, so their neighbours' counts and shares take in part of that weight.", "The d shell of Sc is wide enough to take in part of the neighbours' states, so its weight in the filled states and at the Fermi level can be too high.", "These states are calculated without spin–orbit coupling, which would split Au 5d and Sb 5p.", "The remaining notes are on the crystal's structure and ground state.", "r²SCAN can give a metal moments that are too large, or that the real one lacks, and can choose the wrong order."], "caution": "The crystal's structure or ground state is in some doubt; see the notes after the results.", "structure": {"cell": {"a": 7.352, "b": 11.32, "c": 4.402}, "sites": [["Sc", "2a", 0, 0, 0], ["Sc", "4g", 0.1571, 0.2833, 0], ["Sc", "4h", 0.1913, 0.5668, 0.5], ["Au", "2c", 0, 0.5, 0], ["Sb", "4h", 0.0687, 0.8279, 0.5]], "relaxed_in": "r²SCAN", "starting_structure": "a calculated one from the Alexandria database"}, "values": {"filled_shells": {"Sc 3d": {"electrons_per_atom": 1.9, "centre_eV": -1.82, "lower_mark_eV": -5.5, "upper_mark_eV": -0.2}, "Au 5d": {"electrons_per_atom": 9.5, "centre_eV": -5.53, "lower_mark_eV": -5.7, "upper_mark_eV": -5.2}, "Sb 5s": {"electrons_per_atom": 1.6, "centre_eV": -10.22, "lower_mark_eV": -10.8, "upper_mark_eV": -8.5}, "Sb 5p": {"electrons_per_atom": 4.0, "centre_eV": -3.43, "lower_mark_eV": -5.0, "upper_mark_eV": -2.1}}, "states_at_the_fermi_level_per_eV_per_atom": 0.73, "mean_states_per_eV_per_atom_in_ranges_from_the_fermi_level": {"−1.5 to 0 eV": 0.63, "−0.3 to 0 eV": 0.69, "0 to 0.3 eV": 0.82, "0 to 1.5 eV": 1.02}, "shares_at_the_fermi_level_percent": {"Sc 3d": 83, "Sb 5p": 3, "Au 5d": 2, "the rest": 13}, "states_at_the_fermi_level_per_eV_per_atom_of_its_element": {"Sc 3d": 0.96, "Au 5d": 0.091, "Sb 5s": 0.005, "Sb 5p": 0.074}}, "ground_state": {"method": "r²SCAN", "program": "our DFT code", "energy_above_hull_meV_per_atom": 71, "magnetic_order": "ferromagnetic", "kind_of_order_is_decided_in_this_method": false}, "notes_on_the_results": {"notes": ["Within 1.5 eV of the Fermi level the density of states, per eV and atom and averaged over about 0.1 eV, is highest (1.39) at +0.50 eV. Within 1.5 eV of the Fermi level it is lowest (0.36) at −1.30 eV.", "The remaining notes are on the crystal's structure and ground state.", "The magnetic order is undecided, since the lowest states are too close to rank with confidence."]}, "run_times": {"this_property": ["Our DFT code, r²SCAN single point with density of states (16 atoms, 160 k-points, 810-point k-mesh for the density of states, spin-polarised): 3.5 min on 16 vCPUs (Intel Xeon)."]}}